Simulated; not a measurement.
{"formula": "Mg4PtSn3", "space_group": "P4/mmm", "property": "Mössbauer parameters", "of": {"nucleus": "119Sn"}, "method": {"name": "r²SCAN", "program": "dft", "known_error": "In our tests its isomer shifts missed 27 measured ones by 0.12 mm/s on average, and its splittings were typically a quarter off, and too large for tin(II)."}, "notes": ["The parameters are for atoms at rest. Velocities are for the γ ray of 23.87 keV. The splitting has the sign of eQVzz, for the excited level's tabulated quadrupole moment Q of −132 mb (Stone, IAEA, INDC(NDS)-0833, 2021). A site's number counts its element's sites in the structure's order.", "The isomer shift is against CaSnO₃ or SnO₂, from the density at the nucleus by a straight line that is fitted to the measured shifts of 27 sites. How well it ranks similar crystals hasn't been tested.", "Spin–orbit coupling is left out, which can move the gradients at and beside Pt and Sn. In our tests it moved some heavy elements' by next to nothing, and Bi's in Bi₂Se₃ by over half.", "The remaining notes are on the crystal's structure and ground state.", "r²SCAN puts grey tin, the reference for Sn, about 0.1 eV per atom too far below white tin, the metal (against the real difference in Mehl et al., arXiv:2010.07168). So a metal's formation energy can be about 0.1 eV too high for each Sn atom, as our fit to measured intermetallics also finds, with a wide scatter. That changes its energy above the hull only where elemental Sn is a competing phase."], "structure": {"cell": {"a": 3.205, "c": 16.626}, "sites": [["Mg", "2g", 0, 0, 0.0922], ["Mg", "2g", 0, 0, 0.3654], ["Pt", "1c", 0.5, 0.5, 0], ["Sn", "1d", 0.5, 0.5, 0.5], ["Sn", "2h", 0.5, 0.5, 0.2328]], "relaxed_in": "r²SCAN", "starting_structure": "a calculated one from the Alexandria database"}, "values": {"sites": {"Sn1": {"isomer_shift_mm_per_s": 2.42, "quadrupole_splitting_mm_per_s": 0.83, "Vzz_1e21_V_per_m2": -10.0, "asymmetry": 0, "Vzz_axis": "along c"}, "Sn2": {"isomer_shift_mm_per_s": 2.43, "quadrupole_splitting_mm_per_s": 0.66, "Vzz_1e21_V_per_m2": -7.99, "asymmetry": 0, "Vzz_axis": "along c"}}, "mean_isomer_shift_mm_per_s": 2.42}, "ground_state": {"method": "r²SCAN", "program": "dft", "energy_above_hull_meV_per_atom": 137, "magnetic_order": "none"}, "notes_on_the_results": {"notes": ["At Sn2, a coarser mesh of k-points changes the quadrupole splitting by 0.05 mm/s.", "By Löwdin's projections, Sn1's valence shell holds 1.72 s and 3.29 p electrons, of which the p orbital along the axis of Vzz holds 1.35 electrons, and the two across it 0.97 each on average; Sn2's valence shell holds 1.71 s and 3.29 p electrons, of which the p orbital along the axis of Vzz holds 1.33 electrons, and the two across it 0.98 each on average. These counts move charge from anions to cations, so they compare only between sites with like neighbours, and to about 0.03 electron. In our tests such counts followed large changes of a gradient, but not always those of about 10%. In a few test crystals an s electron was worth about +3.6 mm/s of shift, and a p electron −0.4."]}, "run_times": {"this_property": ["r²SCAN single point with electric field gradients (8 atoms, 2,352 k-points): 12 s on 16 vCPUs (AMD EPYC).", "r²SCAN single point with electric field gradients (8 atoms, 1,176 k-points): 30 s on 4 vCPUs (Intel Xeon).", "r²SCAN single point (8 atoms, 484 k-points): 24 s on 4 vCPUs (Intel Xeon).", "Together these used 6.8 vCPU-minutes."]}}